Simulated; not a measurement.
{"fragment": "HCN", "formula": "CHN", "face": "IrSi(011)", "about": "Part of a network of reactions for the thermal atomic layer deposition of IrSi on itself. The slab was cut from the crystal at rev-vdW-DF2's lattice (a = 5.556, b = 3.295, c = 6.265 Å), and is 7.4 Å thick, with its lowest 50% of atoms held and Si outermost. In rev-vdW-DF2 it had the lowest surface energy, by only 1 to 3%, of 38 endings of 9 low-index faces that aren't polar, each in its smallest cell, at chemical potentials midway between those of the film's equilibria with its two neighbouring solids. In rev-vdW-DF2's tests of this slab with Cl, CO and an adatom, a finer k-mesh than the energies' moved an energy of adsorption by up to 0.03 eV (1.6%), and more held layers by 0.07 eV (4.1%), where the percentages are of those energies' mean size.", "method": "Plane-wave PAW DFT. rev-vdW-DF2 made the structures and vibrations, from starts that learned potentials proposed, and r²SCAN+rVV10, optB88-vdW and RPBE are single points on those structures. optB88-vdW is close kin to rev-vdW-DF2, so their agreement shows little, and RPBE has no dispersion, so it binds large fragments too weakly. A star marks what is adsorbed. Each fragment is alone in its cell on a clean face, where a film that grows is crowded and rough. Energies are electronic, with no zero-point energy unless they say so. The slab is Ir48Si48, with its lowest 48 atoms held, in a cell of 1.57 nm² by 22.5 Å, with a dipole correction. Its k-mesh is 2×2 shifted for structures and 2×2 shifted for energies, which are extrapolated from a Gaussian smearing of 0.2 eV. Each energy had a search for lower electronic states. rev-vdW-DF2's also tested for a magnet, and the other methods have spin only where it found one. Free molecules and solids were relaxed in rev-vdW-DF2 too, in cells and meshes of their own, and each method has one cutoff for them and the slab. Atoms count as bonded within 1.22 times the sum of their covalent radii plus 0.1 Å, and hollows of different stacking aren't told apart. Wavenumbers are with the slab held still, so by the reduced mass the stretch of a bond to one of its atoms is too low, by up to about half where that atom is much the lighter.", "search": "The learned potential PET-MAD relaxed 40 starts, which were made by docking it at random sites. It then tried 16 changes to the lowest. Another learned potential relaxed 96 more starts. DFT relaxed 3 of the proposed structures.", "known_errors": ["Against 9 binding energies of H, O and small molecules on Ru, Rh and Ir, derived from measurements, the mean absolute error was 0.33 eV (29% of the mean size) in rev-vdW-DF2, 0.49 (43%) in r²SCAN+rVV10, 0.33 (29%) in optB88-vdW and 0.29 (25%) in RPBE. In rev-vdW-DF2, all of them were too strong. RPBE's error is mostly that of NH₃ and two alkanes, which it binds too weakly or not at all. In rev-vdW-DF2, 7 differences between them of over 0.2 eV (0.61 on average) were 25% off, and 100% had the right sign. So rev-vdW-DF2 missed our pass mark (0.2 eV and 25%, with differences under 50% off and 85% right in sign). Trends between faces are barely tested. No measured case had a halogen, a precursor or a large ligand, or was on Mo or a compound.", "A random 75 early fragments were searched again, about three times as hard and from another seed. In rev-vdW-DF2 that found a state over 0.1 eV lower (3% of a mean formation energy) in 6 of them, by at most 0.8 eV. The larger ones among them had had about 50 to 65 starts on PET-MAD, where later ones have 112."], "first_starts_that_became_something_else_on_PET-MAD": {"CN* + H*": 1}, "adsorption_energy_eV": {"reaction": "HCN(g) → HCN*", "rev-vdW-DF2": -1.29, "r²SCAN+rVV10": -1.57, "optB88-vdW": -1.15, "RPBE": -0.68, "range": "0.89 eV, 76% of their mean size (0.42 eV without RPBE)", "signs": "agree"}, "formation_energy_eV": {"reaction": "CH4(g) + NH3(g) → HCN* + 3 H2(g)", "rev-vdW-DF2": 1.92, "r²SCAN+rVV10": 2.02, "optB88-vdW": 1.94, "RPBE": 2.52, "range": "0.60 eV, 29% of their mean size (0.10 eV without RPBE)", "signs": "agree"}, "desorption": {"about": "Whole, by detailed balance with an ideal gas, assuming that every collision sticks with no barrier, on 15 sites a nm². It may react sooner. The adsorbate's atoms vibrate harmonically on a rigid slab, with imaginary modes and those under 50 cm⁻¹ raised to that, which understates the entropy of what is loosely bound.", "°C": [200, 300, 400], "rev-vdW-DF2_zero_point_change_on_adsorbing_eV": 0.08, "free_energy_of_adsorption_at_10_Pa_eV": {"rev-vdW-DF2": [-0.03, 0.22, 0.48], "r²SCAN+rVV10": [-0.31, -0.05, 0.2], "optB88-vdW": [0.11, 0.36, 0.62], "RPBE": [0.58, 0.84, 1.09]}, "log10_rate_constant_per_s": {"rev-vdW-DF2": [3.8, 6.1, 7.7], "r²SCAN+rVV10": [0.9, 3.7, 5.6], "optB88-vdW": [5.3, 7.3, 8.7], "RPBE": [10.4, 11.5, 12.3], "range": [9.5, 7.8, 6.7], "range_without_RPBE": [4.4, 3.6, 3.1]}}, "in_rev-vdW-DF2": {"bonded": "C to 1 Ir and 1 Si; N to 1 Si", "bonds_to_the_slab_Å": {"C1–Ir(s)": [2.07], "C1–Si(s)": [2.33], "N3–Si(s)": [1.78]}, "own_bonds_Å": {"C1–H2": 1.11, "C1–N3": 1.27}, "bader_charge_e": -0.85, "bader_charges_e": {"C1": 0.55, "H2": 0.08, "N3": -1.48}, "work_function_eV": {"clean": 4.95, "with_it": 5.1}, "d_band_centre_of_the_bonded_atoms_when_clean_eV": -2.14, "largest_move_of_a_slab_atom_Å": 0.2, "wavenumbers_cm-1": "157 279 330 472 606 773 1115 1523 2911", "poses_and_their_eV_above_it_on_the_structures_mesh": [["C to 1 Ir and 1 Si; N to 1 Si", 0.0], ["C to 1 Ir and 1 Si; N to 1 Si", 0.02], ["C to 1 Ir and 1 Si; N to 1 Si", 0.34]], "structure_Å": "C1 0.00 0.00 1.30; H2 -0.88 -0.17 1.94; N3 1.09 0.50 1.70; Ir(s) -0.26 -0.67 -0.64; Si(s) 1.95 0.53 0.14"}, "run_times": ["a search for a fragment's poses with the learned potential PET-MAD (99 atoms): 166 s on 16 vCPUs (AMD EPYC).", "relaxations with a learned potential, and not DFT (99 atoms): 18 s on one shared H100.", "rev-vdW-DF2 relaxation of a slab, 4 runs (96 to 99 atoms): 55 to 255 s each on 16 vCPUs (AMD EPYC, Intel Xeon).", "rev-vdW-DF2 single point on a slab, with a search for lower electronic states, 3 runs (96 to 99 atoms): 24 to 251 s each on 16 vCPUs (AMD EPYC).", "r²SCAN+rVV10 single point on a slab, with a search for lower electronic states, 2 runs (96 to 99 atoms): 122 to 126 s each on 16 vCPUs (AMD EPYC).", "optB88-vdW single point on a slab, with a search for lower electronic states, 2 runs (96 to 99 atoms): 24 to 43 s each on 16 vCPUs (AMD EPYC).", "RPBE single point on a slab, with a search for lower electronic states, 2 runs (96 to 99 atoms): 22 to 29 s each on 16 vCPUs (AMD EPYC).", "rev-vdW-DF2 force constants of an adsorbate by finite differences in the DFT code (99 atoms): 386 s on 16 vCPUs (AMD EPYC)."]}